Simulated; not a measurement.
{"property": "capture of carriers at a defect's level", "host": "Hf₀.₅Zr₀.₅O₂ in hafnia's polar orthorhombic form, with Hf and Zr in alternate (001) planes", "formula": "HfZrO4", "space_group": "Pc", "defect": "C on a site of O next to Si on a site of Hf", "symbol": "C_O–Si_Hf", "level": "(+3/+2)", "lies_on": "site 4 of O's 4 kinds (2 Hf and 2 Zr at a mean 2.19 Å in the crystal)", "method": "Every value is calculated by DFT, and not measured, in our plane-wave PAW DFT code. Each is under its method's name: the screened hybrid HSE06; DD-r²SCAN, which is r²SCAN with a share of 1/ε∞ = 0.205 of unscreened exact exchange; the middle-range hybrid HISS; or plain r²SCAN, whose gap is too narrow. The cell has 144 sites, on r²SCAN's lattice, with one mean-value k-point and smooth cutoffs centred on 510 eV (HSE06 and HISS) and 540 eV (DD-r²SCAN and r²SCAN). Each charge's start came from a search of many sites, shapes and spins in r²SCAN and HSE06, on an earlier build. HSE06 relaxed those starts. To find two states that a downhill path joins, one charge's structure is then given the other charge and relaxed. Each method relaxed both states at those spins, and followed each along the line through the minima, with closed shells kept unpolarised. Lower electronic states were searched for at both minima's structures, and not at the other points. The points take a looser SCF tolerance than the default, which moved a test's energy by under 0.2 meV. Where the carrier leaves its orbital on the defect, the difference of the two curves is extended as a straight line. Levels have Kumagai and Oba's correction (Phys. Rev. B 89, 195205), and count from that method's own band edges. The ions beyond the cell are added, as a second vibration that a point charge displaces, to the relaxation energies, Huang–Rhys factors, light, barriers and cross-sections. Cross-sections follow Alkauskas, Yan and Van de Walle (Phys. Rev. B 90, 075202), on each method's anharmonic curves. All take HSE06's electron–phonon coupling with the bands within 26 meV of the edge, uncorrected for the cell's charge, and a point charge's Sommerfeld factor at HSE06's harmonic mean mass. That analysis is by our own code. There is no spin–orbit coupling, dispersion term, vibrational entropy or narrowing of the gap by vibrations.", "lab_check": {"result": "This kind missed most of the marks that were set before it was compared with measurements. Only its levels passed. The figures are HSE06's, mostly for Si, Ge and GaN, and no gate oxide or silicon nitride was checked.", "levels": "Passed in HSE06 and DD-r²SCAN, and missed in the other two. 55 of 57 were found, and missed by 0.13 eV on average (10% of the gap), and by up to 0.67. DD-r²SCAN's missed by 0.13, HISS's by 0.18 and r²SCAN's by 0.28. Differences within a host missed by 0.14 eV, which is 90% of their mean size, though those over 0.2 eV had the right sign in 93% of pairs. The only three in oxides (Ga₂O₃ and ZnO) were all about 0.4 eV too shallow (34 to 71% of their depth). HSE06's gaps of GaN and AlN are 8% too narrow, and the other hybrids' 5 to 16% too wide. Oxides' gaps may be further off.", "relaxation_energies": "Missed. 20 were too large by 0.17 eV on average (53% of the measured mean), as an offset and not a factor, and the other hybrids' were larger still. In GaN about 0.07 eV of that comes from how the measured ones are defined. Changes within a host were good to 28%, and those over 0.1 eV had the right sign in 96% of pairs. Ten phonon energies were 37% too low, largely as they leave out the ions beyond the cell.", "light": "Missed. All 16 energies were too low, by 0.45 eV on average (17%; DD-r²SCAN's missed by 12% and HISS's by 11%) and by up to 1.3 in ZnO, though changes over 0.2 eV within a host all had the right sign. Ten widths in GaN were within 11% on average, but their order was unreliable.", "cross_sections": "Missed badly. 30 of 44 got a value. The 16 that release under three times their relaxation energy were off by a median factor of 10, and by up to 10⁵. The other 14 were off by a median factor of about 6,000, and by up to 10¹⁰ or more, nearly all too low, as were all 7 at attractive centres.", "barriers": "Missed. The cross-sections' own had a value for only 11, which missed by 0.02 eV on average, or as much as their size. Of the 16 classical barriers on the curves, 8 were under 0.1 eV, and the rest were 0.12 to 2.3 eV. So a high barrier or a small cross-section here doesn't show that the real capture is slow."}, "known_error": "A random sample, of 69 levels of 25 defects, was repeated in HSE06 in a cell about twice as large, at one k-point. In gaps over 2 eV the levels moved by 0.3% of the gap on average, the relaxation energies by 1.5% of their mean and the barriers by 5% of theirs. In narrower gaps those were 1.3%, 7% and 27%, the last mostly in a few cases. Cross-sections typically moved under twofold, but at worst by over 10⁵ (in Ge). By the later, fuller set of those repeats, about one in nine distances between the minima, and one in seven Huang–Rhys factors, moved by 10% or more. Searching 26 crossings in all coordinates changed their barriers by about 20% of their mean, and lowered 5 by over 0.1 eV. In a small cell, VASP's HSE06 repeated 172 sums of the two relaxation energies to 0.3% of their mean in the wider gaps, and to 0.5% in the narrower. In one more it ended in another electronic state, and was 55% higher. A barrier that rests on an extended curve is rough. Searching 61 defects again, with three times the random moves, found a lower state at 7 of their 183 stable charges (4%).", "definitions": "Q is the mass-weighted distance along the straight line from the higher charge's minimum (x = 0) to the lower's (x = 1). A charge's relaxation energy is its energy at the other's structure above its own minimum. Its phonon energy is from the cell's curvature along Q about that minimum, and its Huang–Rhys factor counts the phonons in its relaxation. A barrier on the curves is the least classical energy at which the two states meet, with the carrier at its band's edge. Tunnelling or a crossing off the line can make a real activation energy far lower, and a repulsive centre's field adds to it. Marcus's is (released − λ)²/4λ, for the mean relaxation energy λ, where the two are within twofold. A capture is inverted if it releases more than the final charge's relaxation energy. Light's energies are vertical ones, between the level and that band's edge. They're given where they lie in the gap and both charges keep the carrier on the defect, and don't show that it glows. A width is at half height, for a Gaussian. It takes one vibration along the line for all those in the cell, and so is narrower than they would give wherever soft and stiff ones both take part. A cross-section is for direct capture by many phonons alone, into one final structure, and is the coefficient over √(3kT/m), with the density-of-states mass. It leaves out capture through excited or hydrogen-like states, other vibrations, Auger capture and light, so a real one can be far larger. The carrier is taken to be in its band, though many oxides trap holes by themselves. A host's atom between the sites, with an empty site beside it, has sometimes just swung aside by about 1 Å, with its bonds whole. A small v is a vacancy.", "notes_with_values_in_HSE06_unless_they_name_another_method": ["In this host HSE06 traps a hole with no defect, about 0.35 eV from its band's edge. So a defect binds one only by as much as its level is deeper than that.", "Some of these results are doubtful; see the notes after them."], "band_gap_eV": {"HSE06": 5.62, "DD-r²SCAN": 6.33, "HISS": 6.49, "r²SCAN": 4.47}, "level_above_valence_band_eV": {"HSE06": 2.67, "DD-r²SCAN": 3.08, "HISS": 3.31, "r²SCAN": 1.87}, "distance_between_the_minima_u½Å": {"HSE06": 3.73, "DD-r²SCAN": 3.82, "HISS": 3.95, "r²SCAN": 3.61}, "longest_move_of_an_atom_Å": {"HSE06": 0.27, "DD-r²SCAN": 0.28, "HISS": 0.3, "r²SCAN": 0.26}, "part_of_each_relaxation_energy_from_ions_beyond_the_cell_eV": 0.29, "states": [{"charge": 3, "net_spin_μB": 1, "structure_in_HSE06": "One Si lies 0.63 Å from a 7-fold site of Hf, with 4 O at 1.67 to 1.85 Å and 1 C at 1.87 Å. One C lies between the sites, with 2 O at 1.34 to 1.39 Å, 1 Si at 1.87 Å and 2 Zr at 2.75 to 2.85 Å. A 4-fold site of O is empty, 2.57 Å from the Si and 1.79 Å from the C. Those two atoms are 1.87 Å apart. Of the host's other atoms, these have drawn together: Zr–O from 3.23 to 2.63 Å.", "relaxation_energy_eV": {"HSE06": 1.46, "DD-r²SCAN": 1.53, "HISS": 1.62, "r²SCAN": 1.35}, "phonon_energy_meV": {"HSE06": 26, "DD-r²SCAN": 26, "HISS": 26, "r²SCAN": 26}, "Huang_Rhys_factor": {"HSE06": 49.0, "DD-r²SCAN": 51.0, "HISS": 55.0, "r²SCAN": 45.0}}, {"charge": 2, "net_spin_μB": 0, "structure_in_HSE06": "One Si lies 0.57 Å from a 7-fold site of Hf, with 4 O at 1.68 to 1.91 Å and 1 C at 1.88 Å. One C lies between the sites, with 2 O at 1.44 to 1.47 Å, 1 Si at 1.88 Å and 2 Zr at 2.43 to 2.80 Å. A 4-fold site of O is empty, 2.53 Å from the Si and 1.54 Å from the C. Those two atoms are 1.88 Å apart.", "relaxation_energy_eV": {"HSE06": 1.51, "DD-r²SCAN": 1.58, "HISS": 1.7, "r²SCAN": 1.39}, "phonon_energy_meV": {"HSE06": 31, "DD-r²SCAN": 31, "HISS": 32, "r²SCAN": 30}, "Huang_Rhys_factor": {"HSE06": 43.0, "DD-r²SCAN": 45.0, "HISS": 48.0, "r²SCAN": 40.0}}], "electron_capture": {"reaction": "C_O–Si_Hf(+3) + e⁻ → C_O–Si_Hf(+2)", "centre": "attractive", "energy_released_eV": {"HSE06": 2.95, "DD-r²SCAN": 3.25, "HISS": 3.18, "r²SCAN": 2.6}, "Marcus's_barrier_eV": {"HSE06": 0.36, "DD-r²SCAN": 0.46, "HISS": 0.35, "r²SCAN": 0.27}, "emitted_light_eV": {"HSE06": 1.44, "DD-r²SCAN": 1.67, "HISS": 1.48, "r²SCAN": 1.21}, "its_width_at_0_K_eV": {"HSE06": 0.53, "DD-r²SCAN": 0.54, "HISS": 0.55, "r²SCAN": 0.51}, "absorbed_light_that_frees_the_carrier_eV": {"HSE06": 4.42, "DD-r²SCAN": 4.78, "HISS": 4.8, "r²SCAN": 3.96}, "doubts_on_the_cross_section": "An attractive centre often captures much faster through its hydrogen-like states.", "direct_multiphonon_cross_section_at_300_K_cm²": {"HSE06": 1.9e-18, "DD-r²SCAN": 7.6e-20, "HISS": 2.9e-18, "r²SCAN": 2.6e-17}, "its_range_among_the_hybrids_in_decades": 1.6, "in_HSE06": {"coupling_eV_per_u½Å": 0.012, "coupling_taken_at": "C_O–Si_Hf(+2)", "Sommerfeld_factor_at_300_K": 28.0, "coefficient_at_300_K_cm³_per_s": 1.7e-11, "cross_section_cm²": {"150 K": 3.5e-19, "450 K": 1e-17}, "its_activation_energy_near_300_K_eV": 0.09}}, "hole_capture": {"reaction": "C_O–Si_Hf(+2) + h⁺ → C_O–Si_Hf(+3)", "centre": "repulsive", "energy_released_eV": {"HSE06": 2.67, "DD-r²SCAN": 3.08, "HISS": 3.31, "r²SCAN": 1.87}, "barrier_on_the_curves_eV": {"r²SCAN": 0.06}, "Marcus's_barrier_eV": {"HSE06": 0.23, "DD-r²SCAN": 0.38, "HISS": 0.41, "r²SCAN": 0.04}, "emitted_light_eV": {"HSE06": 1.2, "DD-r²SCAN": 1.56, "HISS": 1.69, "r²SCAN": 0.51}, "its_width_at_0_K_eV": {"HSE06": 0.54, "DD-r²SCAN": 0.55, "HISS": 0.56}, "absorbed_light_that_frees_the_carrier_eV": {"HSE06": 4.18, "DD-r²SCAN": 4.66, "HISS": 5.02, "r²SCAN": 3.26}, "direct_multiphonon_cross_section_at_300_K_cm²": {"HSE06": 1.6e-21, "DD-r²SCAN": 1.6e-23, "HISS": 4e-24, "r²SCAN": 8.2e-19}, "its_range_among_the_hybrids_in_decades": 2.6, "in_HSE06": {"coupling_eV_per_u½Å": 0.014, "coupling_taken_at": "C_O–Si_Hf(+3)", "Sommerfeld_factor_at_300_K": 0.00048, "coefficient_at_300_K_cm³_per_s": 1.2e-14, "cross_section_cm²": {"150 K": 3.1e-23, "450 K": 1.9e-20}, "its_activation_energy_near_300_K_eV": 0.16}}, "agreement_between_methods": {"the_level_lies": {"in the gap's lower half": "HSE06, DD-r²SCAN and r²SCAN", "in the gap's upper half": "HISS"}, "the_lower_barrier_on_the_curves_is": {"the hole's": "HSE06, DD-r²SCAN and r²SCAN", "the electron's": "HISS"}, "the_electron's_capture_is": {"inverted": "HSE06, DD-r²SCAN, HISS and r²SCAN"}, "the_hole's_capture_is": {"inverted": "HSE06, DD-r²SCAN, HISS and r²SCAN"}, "range_of_λ_among_the_hybrids_as_percent_of_its_mean": 11}, "atoms_in_HSE06": {"orbital_that_takes_the_carrier": "By Löwdin's projections at x = 0.5 and one k-point, which can make like atoms differ, it has 42% on C1 (mostly p), 16% on Zr2 (mostly d), 11% on O1 (mostly p) and 6% on O2 (mostly p), and 2% on the half of the atoms that is furthest from the defect.", "bonds_and_near_distances_that_change_most_Å_from_+3_to_+2": ["Zr2–O11 2.627 → 3.067", "Zr2–C1 2.854 → 2.428", "Zr3–O12 2.794 → 3.008", "Zr2–O2 2.435 → 2.239", "Zr2–O10 1.992 → 2.122", "O1–C1 1.341 → 1.436"], "columns": "atom | place at x = 0, in Å from the defect's middle | move to x = 1, in Å | moments at x = 0 and 1, in μB | Bader charges likewise", "nearest_atoms": ["Si1 | 0.36 -0.50 -1.23 | 0.02 0.02 0.07 | 0.05 0.00 | 3.22 3.19", "C1 | 0.64 -0.11 0.58 | -0.20 0.15 0.06 | 0.43 0.00 | 0.42 -0.16", "O1 | 0.87 -1.13 1.42 | -0.06 0.04 0.02 | 0.13 0.00 | -1.30 -1.27", "O2 | 1.62 0.85 0.75 | -0.01 0.07 -0.02 | 0.11 0.00 | -1.31 -1.26", "O3 | -0.49 -1.92 -1.46 | 0.01 0.02 0.01 | 0.00 0.00 | -1.54 -1.54", "O4 | 1.28 0.80 -1.90 | 0.00 0.01 0.00 | 0.00 0.00 | -1.51 -1.51", "O5 | 1.93 -1.42 -1.40 | 0.01 0.03 0.06 | 0.02 0.00 | -1.47 -1.49", "O6 | -1.13 0.50 -1.69 | -0.01 0.02 -0.04 | 0.00 0.00 | -1.50 -1.48", "Hf1 | -2.25 2.06 -0.63 | 0.00 -0.02 -0.02 | 0.02 0.00 | 2.77 2.76", "O7 | -3.34 0.82 0.65 | -0.05 0.02 0.00 | 0.00 0.00 | -1.39 -1.39", "O8 | -1.59 2.85 1.18 | -0.06 0.00 -0.02 | 0.01 0.00 | -1.39 -1.39", "O9 | -1.18 0.67 3.06 | -0.03 -0.04 0.07 | 0.02 0.00 | -1.41 -1.40", "Zr1 | -2.63 -0.52 2.06 | 0.00 0.03 -0.02 | 0.02 0.00 | 2.74 2.73", "Zr2 | 0.21 2.19 2.21 | -0.07 -0.18 -0.20 | 0.09 0.00 | 2.70 2.64", "Zr3 | 2.89 -0.46 2.12 | -0.08 0.05 -0.07 | 0.01 0.00 | 2.74 2.74", "O10 | -0.56 3.05 3.83 | 0.04 -0.05 -0.06 | 0.00 0.00 | -1.35 -1.38", "O11 | 1.98 3.55 3.59 | 0.12 0.10 0.13 | 0.00 0.00 | -1.39 -1.38", "O12 | 4.68 -1.97 3.63 | 0.05 -0.05 0.07 | 0.00 0.00 | -1.39 -1.38"]}, "curves_in_HSE06": {"columns": "x | Q in u½Å | the cell's energy in eV above its own minimum, of C_O–Si_Hf(+3) | of C_O–Si_Hf(+2). Brackets mark a point that the curve leaves out, as one charge's electrons are changing their state there or before it, and a dash one that wasn't obtained.", "points": ["-1.48 | -5.51 | 2.625 | –", "-1.10 | -4.12 | 1.415 | (4.154)", "-0.73 | -2.73 | 0.606 | 3.076", "-0.35 | -1.31 | 0.139 | 2.055", "0.00 | 0.00 | 0.000 | 1.225", "0.25 | 0.93 | 0.070 | 0.733", "0.50 | 1.86 | 0.284 | 0.348", "0.75 | 2.79 | 0.648 | 0.093", "1.00 | 3.73 | 1.176 | 0.000", "1.31 | 4.89 | 2.085 | 0.170", "1.58 | 5.87 | 3.094 | 0.630", "1.84 | 6.84 | (4.305) | 1.433", "2.09 | 7.77 | – | 2.639"]}, "host_crystal": {"primitive_cell_Å": ["0.0000 5.0511 0.0000", "-0.0077 0.0000 5.0781", "5.2654 0.0000 -0.0080"], "supercell_matrix": [[-2, 1, -1], [1, -2, -1], [-1, -2, 1]], "nearest_image_Å": 12.5, "means_over_directions_in_r²SCAN": {"optical_permittivity": 4.88, "static_permittivity": 23.6, "mean_longitudinal_optical_phonon_meV": 83}, "masses_of_one_band_and_valley_in_HSE06": {"electron": {"density_of_states": 1.8, "harmonic_mean": 1.8}, "hole": {"density_of_states": 2.5, "harmonic_mean": 1.7}}}, "notes_on_the_results": {"notes_with_values_in_HSE06_unless_they_name_another_method": ["This C_O–Si_Hf(+3) lies 0.16 eV above the lowest that was found at that charge, which lies on site 2 of O's 4 kinds (2 Hf and 1 Zr at a mean 2.11 Å in the crystal). The level between the two charges' lowest states, which needs a change of site, is at 2.82 eV from the valence band's edge.", "In C_O–Si_Hf(+3), C has left its site.", "C_O–Si_Hf(+3) is never the lowest charge (a negative U), by at least 0.20 eV: +4 and +2 are equal at 3.02 eV from the valence band's edge, though their lowest states and its own aren't all on one kind of site.", "In C_O–Si_Hf(+2), C has left its site."]}, "run_times": ["HSE06 relaxation and search for lower electronic states in our DFT code, 4 runs (144 atoms): 30 to 36 s each on one H100.", "HSE06 in our DFT code: both charges' relaxations, the points of both curves, and the searches for lower electronic states (144 atoms): 208 s on one H100.", "HSE06 relaxation of the perfect supercell, and band edges in the primitive cell, in our DFT code (144 atoms): 24 s on one H200.", "HSE06 electron–phonon couplings with the band edges in our DFT code (144 atoms): 140 s on one H100.", "DD-r²SCAN in our DFT code: both charges' relaxations, the points of both curves, and the searches for lower electronic states (144 atoms): 278 s on one H100.", "DD-r²SCAN relaxation of the perfect supercell, and band edges in the primitive cell, in our DFT code (144 atoms): 24 s on one H200.", "HISS in our DFT code: both charges' relaxations, the points of both curves, and the searches for lower electronic states (144 atoms): 371 s on one H100.", "HISS relaxation of the perfect supercell, and band edges in the primitive cell, in our DFT code (144 atoms): 34 s on one H200.", "r²SCAN in our DFT code: both charges' relaxations, the points of both curves, and the searches for lower electronic states (144 atoms): 1,168 s on 32 vCPUs (Intel Xeon 6975P-C).", "r²SCAN relaxation of the perfect supercell, and band edges in the primitive cell, in our DFT code (144 atoms): 17 s on 32 vCPUs (AMD EPYC)."]}